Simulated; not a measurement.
{"formula": "La2Ir3AuGa4", "space_group": "P-4m2", "property": "Mössbauer parameters", "of": {"nucleus": "197Au"}, "method": {"name": "r²SCAN", "program": "dft", "known_error": "Those of linear gold(I) were 11 to 38% too small, and those of square-planar gold(III) up to 1.9 mm/s off, most of all where the measured one is near zero."}, "notes": ["Spin–orbit coupling is left out, which can move the gradients at and beside Ir and Au. In our tests it moved some heavy elements' by next to nothing, and Bi's in Bi₂Se₃ by over half.", "The line was fitted to shifts from −1.47 to +2.45 mm/s, so one outside that range may be further off."], "values": {"sites": {"Au": {"isomer_shift_mm_per_s": null, "quadrupole_splitting_mm_per_s": 1.34, "Vzz_1e21_V_per_m2": 12.6, "asymmetry": 0, "Vzz_axis": "along c"}}}, "structure": {"cell": {"a": 4.246, "c": 10.695}, "sites": [["La", "2g", 0, 0.5, 0.2573], ["Ir", "1a", 0, 0, 0], ["Ir", "2g", 0, 0.5, 0.6314], ["Au", "1b", 0.5, 0.5, 0], ["Ga", "1c", 0.5, 0.5, 0.5], ["Ga", "1d", 0, 0, 0.5], ["Ga", "2g", 0, 0.5, 0.866]], "relaxed_in": "r²SCAN", "starting_structure": "a calculated one from the Alexandria database"}, "ground_state": {"method": "r²SCAN", "program": "dft", "energy_above_hull_meV_per_atom": 56, "magnetic_order": "none"}, "notes_on_the_results": {"notes": ["The parameters are for atoms at rest. Velocities are for the γ ray of 77.3 keV. The splitting has the sign of eQVzz, for the ground level's tabulated quadrupole moment Q of +547 mb (Stone, IAEA, INDC(NDS)-0833, 2021).", "At Au the isomer shift comes out as +2.67 mm/s.", "By Löwdin's projections in the DFT code, Au's d orbitals hold 9.52 electrons, and dxy + dx²−y² − (dxz + dyz)/2 − dz² is −0.02, with z along the axis of Vzz. These counts move charge from anions to cations, so they compare only between sites with like neighbours, and to about 0.03 electron. A positive imbalance makes Vzz more positive, but uneven p orbitals, which aren't counted, often outweigh it.", "The isomer shift is against a source in Pt, from the density at the nucleus by a straight line that is fitted to the measured shifts of 12 sites. It misses those by nearly a fifth of their range, so the shift isn't given as a value."]}, "run_times": {"this_property": ["r²SCAN single point with electric field gradients (10 atoms, 2,000 k-points): 5.0 min on 4 vCPUs (Intel Xeon).", "r²SCAN single point with electric field gradients on a coarser k-mesh as a check (10 atoms, 968 k-points): 62 s on 4 vCPUs (Intel Xeon).", "r²SCAN single point (10 atoms, 432 k-points): 40 s on 4 vCPUs (AMD EPYC).", "Together these used 27 vCPU-minutes."]}}